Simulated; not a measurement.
{"formula": "RbHClF", "space_group": "Ima2", "property": "effective masses", "method": {"name": "r²SCAN without spin–orbit coupling or phonons, as the bare bands' conductivity masses, averaged over each edge's carriers at 300 K", "program": "The DFT code and BoltzTraP2 26.3.1", "known_error": "We have no test on bands as narrow as its holes', whose masses depend strongly on the functional, and whose real carriers often hop as small polarons, while in our tests the electrons' masses of 12 semiconductors were 8% off HSE06's."}, "notes": ["A carrier's mass is the harmonic mean over directions.", "The distance to the next band is the least at one k-point, among the states within 0.1 eV of the edge.", "Values are capped at 50 mₑ. A heavier mass is only rough, and the interpolation's noise can make it far too light.", "The remaining notes are on the crystal's structure and ground state.", "The gap of a halide in r²SCAN is typically 25 to 35% too narrow, by our tests."], "structure": {"cell": {"a": 7.913, "b": 6.609, "c": 6.647}, "sites": [["Rb", "4a", 0, 0, 0], ["H", "4b", 0.25, 0.054, 0.4249], ["Cl", "4b", 0.25, 0.6267, 0.127], ["F", "4b", 0.25, 0.1567, 0.3154]], "relaxed_in": "r²SCAN", "starting_structure": "a calculated one, made by putting other elements into a structure from the Materials Project or the Crystallography Open Database and relaxing it with the learned potential PET-OMat"}, "values": {"electron_mass_mₑ": 0.48, "electron_masses_by_direction_mₑ": {"along a": 0.48, "along b": 0.48, "along c": 0.49}, "electron_density_of_states_mass_mₑ": 0.48, "effective_density_of_conduction_states_at_300_K_per_cm3": 8.3e+18, "conduction_bottom_at": "Γ", "distance_to_the_next_conduction_band_eV": 1.93, "hole_mass_mₑ": 4.5, "hole_masses_by_direction_mₑ": {"along c": 2.3, "along b": 4.5, "along a": "over 50"}, "hole_density_of_states_mass_mₑ": 7.2, "effective_density_of_valence_states_at_300_K_per_cm3": 4.9e+20, "valence_top_at": "Γ", "distance_to_the_next_valence_band_eV": 0.06}, "ground_state": {"method": "r²SCAN", "program": "dft", "energy_above_hull_meV_per_atom": 11, "magnetic_order": "none"}, "notes_on_the_results": {"notes": ["Holes, whose edge lies at Γ: 2.32 mₑ along c, 4.47 along b and 110 along a, with a harmonic mean of 4.52. Their density-of-states mass, with all bands and valleys, is 7.24 mₑ. At the edge's own wavevector, the next band lies 0.17 eV lower. Among the states within 0.1 eV of the edge, that vertical distance falls to about 0.06 eV."]}, "run_times": {"this_property": ["r²SCAN single point with band energies, 4 runs (8 atoms, 4×4×4 k-mesh): from 5 s (bands at 1 k-point) to 16 s (bands at 58 k-points) on 4 vCPUs (Intel Xeon), summing to 39 s.", "r²SCAN single point with band energies, 3 runs (8 atoms, 4×4×4 k-mesh): from 8 s (bands at 287 k-points) to 16 s (bands at 320 k-points) on 16 vCPUs (Intel Xeon), summing to 32 s.", "BoltzTraP2, band interpolation and Boltzmann transport (8 atoms, 5 bands, 475 irreducible k-points): 17 s on 4 vCPUs (Intel Xeon).", "Together these used 12 vCPU-minutes."]}}